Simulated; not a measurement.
{"material": "amorphous Ga₀.₉Nb₀.₁O₁.₆ on Si", "family": "amorphous insulators on silicon, germanium and other cubic channels", "design": {"channel": "Si", "host": "Ga", "guest": "Nb", "share": 0.1, "nitrogen": 0}, "what": "one cell of amorphous Ga₀.₉Nb₀.₁O₁.₆", "formula": "Ga41Nb5O74", "method": "Quenched from the melt with the learned potential PET-MAD, which also gave the vibrations, and relaxed with its cell in r²SCAN (our DFT code). The gap with vibrations is from one snapshot, so its difference from the gap at rest is noisy. A gap is at Γ. It passes over one filled level for every 20 anions, and up to as many empty ones that are spread over fewer than ten atoms. The optical permittivity is from r²SCAN in VASP.", "check_against_measurements": {"summary": "This method failed its check, against internal photoemission from one group on 12 channels and photoemission from seven groups on silicon. Between channels, a change in the insulator's conduction edge over the channel's valence edge was 0.68 eV off (root mean square), where 0.5 was allowed and predicting no change gives 0.70. A change of insulator was 0.69 eV off for electrons, against 0.64, and 0.87 for holes, against 0.92. Without silica, both were about twice as far off as predicting no change. Against internal photoemission, the conduction edges of insulators other than silica lay 0.5 eV too low on silicon, on average, and 0.5 eV too high on germanium. Barriers for holes were 0.7 eV too high on average, and Al₂O₃'s and HfO₂'s on silicon 0.9 to 2.3 eV too high. Nine of the alloy channels weren't compared, SiGe among them. The channel's gap, which the barrier for electrons subtracts, is unchecked, as are the density, the permittivity and the bonds.", "properties": {}}, "caveats": ["By our own rule, a cell is partly crystallised if its cations' strongest Bragg peak is over half a perfect crystal's. Glassy ones have 0.15 to 0.4 of it, and some lie between.", "The hybrid's gaps of these glasses can miss those of real films by about 2 eV either way. Silica's is 9.9 eV against a measured 8.9 (Afanas'ev and Stesmans, 2000)."], "quench_ps": 14.7, "partly_crystallised": false, "density_g_cm3": 4.834, "optical_permittivity_zz": 3.464, "gap_ev": {"r2scan": 3.042, "hse06": 4.181, "dielectric_dependent_pbe0": 5.309, "dielectric_dependent_pbe0_with_vibrations": 5.1}, "cations": {"Ga": {"anions_around": 4.561, "median_bond_angstrom": 1.888}, "Nb": {"anions_around": 5.2, "median_bond_angstrom": 1.956}}, "largest_force_left_ev_angstrom": 0.029, "structure_from_learned_potential": {"lattice_angstrom": [[11.587, 0.0, 0.0], [0.0, 11.587, 0.0], [0.0, 0.0, 11.587]], "sites_fractional": [["O", 0.1773, 0.2757, 0.6116], ["O", 0.0214, 0.1056, 0.7228], ["O", 0.8148, 0.7524, 0.0577], ["O", 0.8176, 0.9903, 0.6438], ["O", 0.7016, 0.9589, 0.1672], ["Ga", 0.9473, 0.7666, 0.1413], ["Ga", 0.0756, 0.2711, 0.7481], ["O", 0.8137, 0.5423, 0.3666], ["O", 0.9263, 0.1569, 0.4908], ["O", 0.0737, 0.0097, 0.3252], ["O", 0.2877, 0.0328, 0.2472], ["O", 0.0487, 0.2147, 0.9117], ["Ga", 0.2782, 0.1444, 0.6192], ["O", 0.731, 0.4721, 0.7194], ["Ga", 0.1616, 0.6221, 0.7714], ["O", 0.3, 0.5473, 0.7776], ["Ga", 0.0198, 0.5777, 0.5292], ["O", 0.3257, 0.3872, 0.4242], ["O", 0.6206, 0.5549, 0.4671], ["Ga", 0.3604, 0.1303, 0.1328], ["Ga", 0.2047, 0.0914, 0.3778], ["Nb", 0.6395, 0.0596, 0.6971], ["Ga", 0.4206, 0.2563, 0.3715], ["Ga", 0.2813, 0.5477, 0.0218], ["Ga", 0.8518, 0.0154, 0.1961], ["O", 0.1567, 0.242, 0.3532], ["O", 0.9236, 0.0738, 0.0642], ["O", 0.0015, 0.658, 0.7845], ["Ga", 0.7831, 0.2847, 0.2002], ["O", 0.6573, 0.2087, 0.099], ["Nb", 0.9807, 0.0384, 0.5771], ["O", 0.4812, 0.0249, 0.137], ["O", 0.4234, 0.786, 0.193], ["Ga", 0.442, 0.2145, 0.8522], ["O", 0.777, 0.3541, 0.5067], ["Ga", 0.4557, 0.4876, 0.4647], ["Nb", 0.0571, 0.8603, 0.365], ["O", 0.2093, 0.3332, 0.8205], ["O", 0.5293, 0.1373, 0.3316], ["O", 0.3592, 0.6281, 0.4254], ["Ga", 0.4151, 0.9333, 0.259], ["Ga", 0.0222, 0.7986, 0.8653], ["Ga", 0.8591, 0.5791, 0.7666], ["Ga", 0.4216, 0.6266, 0.7057], ["O", 0.8864, 0.517, 0.9215], ["Ga", 0.1309, 0.6173, 0.2486], ["O", 0.4995, 0.0235, 0.6398], ["O", 0.2795, 0.0359, 0.7385], ["O", 0.4363, 0.4844, 0.6242], ["O", 0.2712, 0.6077, 0.1781], ["Ga", 0.2085, 0.2781, 0.9699], ["O", 0.8184, 0.1466, 0.8545], ["Ga", 0.7484, 0.5077, 0.55], ["Ga", 0.7727, 0.4469, 0.0133], ["Ga", 0.3938, 0.6477, 0.2712], ["O", 0.6554, 0.9257, 0.7869], ["O", 0.1727, 0.7907, 0.7984], ["O", 0.7095, 0.3418, 0.8991], ["O", 0.3541, 0.8959, 0.9584], ["O", 0.5861, 0.7928, 0.9996], ["Ga", 0.6876, 0.8094, 0.1229], ["Ga", 0.9658, 0.0682, 0.8814], ["O", 0.5557, 0.6206, 0.7835], ["Ga", 0.6485, 0.6935, 0.8934], ["O", 0.0266, 0.633, 0.3807], ["O", 0.8738, 0.3242, 0.0717], ["O", 0.8785, 0.5872, 0.6007], ["O", 0.9429, 0.3512, 0.7214], ["O", 0.1152, 0.9863, 0.922], ["O", 0.1375, 0.2273, 0.1151], ["Ga", 0.8017, 0.3028, 0.7643], ["O", 0.7157, 0.4394, 0.1766], ["O", 0.4673, 0.3778, 0.8514], ["O", 0.1535, 0.6219, 0.6016], ["Ga", 0.6944, 0.1851, 0.9486], ["Ga", 0.0075, 0.5858, 0.9942], ["O", 0.3873, 0.2369, 0.7023], ["O", 0.5386, 0.3361, 0.4498], ["Ga", 0.1776, 0.3498, 0.4689], ["O", 0.5739, 0.1284, 0.8567], ["O", 0.7797, 0.14, 0.2702], ["O", 0.6594, 0.6984, 0.2369], ["O", 0.9213, 0.9138, 0.8425], ["O", 0.3627, 0.7558, 0.6465], ["Ga", 0.5998, 0.4658, 0.831], ["Ga", 0.9898, 0.2186, 0.0629], ["O", 0.9771, 0.5864, 0.1566], ["Ga", 0.9525, 0.4936, 0.2933], ["Ga", 0.4291, 0.777, 0.031], ["Ga", 0.5046, 0.0404, 0.4698], ["Ga", 0.617, 0.0923, 0.2061], ["O", 0.1471, 0.058, 0.5349], ["O", 0.907, 0.3383, 0.2969], ["O", 0.1193, 0.4561, 0.2752], ["Ga", 0.344, 0.3942, 0.7349], ["Ga", 0.9183, 0.3075, 0.4522], ["O", 0.3575, 0.2638, 0.2225], ["O", 0.0373, 0.7452, 0.009], ["Ga", 0.2724, 0.7174, 0.527], ["O", 0.658, 0.5479, 0.9618], ["O", 0.259, 0.3987, 0.0648], ["O", 0.1476, 0.5587, 0.9321], ["O", 0.4985, 0.526, 0.2887], ["O", 0.095, 0.7725, 0.2238], ["Ga", 0.2079, 0.3346, 0.2158], ["Nb", 0.2433, 0.9317, 0.8502], ["O", 0.4723, 0.9068, 0.3995], ["O", 0.6818, 0.2331, 0.6826], ["O", 0.6517, 0.0977, 0.5169], ["Ga", 0.6528, 0.2553, 0.5225], ["O", 0.3974, 0.6369, 0.9767], ["O", 0.0309, 0.4172, 0.4907], ["Ga", 0.7976, 0.8723, 0.7531], ["Nb", 0.6654, 0.5542, 0.2937], ["O", 0.9076, 0.878, 0.2538], ["O", 0.3527, 0.1332, 0.4707], ["O", 0.7745, 0.7189, 0.7946], ["O", 0.1981, 0.8181, 0.4307], ["O", 0.9764, 0.8841, 0.5109], ["O", 0.338, 0.174, 0.9744]]}, "structure_after_r2scan": {"lattice_angstrom": [[11.648, -0.005, 0.121], [-0.005, 11.578, 0.165], [0.121, 0.165, 11.484]], "sites_fractional": [["O", 0.1742, 0.2717, 0.6119], ["O", 0.0168, 0.1032, 0.7216], ["O", 0.8206, 0.7641, 0.054], ["O", 0.813, 0.9915, 0.6415], ["O", 0.7015, 0.9584, 0.169], ["Ga", 0.9499, 0.7694, 0.1397], ["Ga", 0.0739, 0.2698, 0.7492], ["O", 0.8133, 0.5436, 0.3676], ["O", 0.9285, 0.1563, 0.4897], ["O", 0.0703, 0.0107, 0.3259], ["O", 0.2875, 0.0317, 0.2508], ["O", 0.0478, 0.2097, 0.9082], ["Ga", 0.2783, 0.1456, 0.6207], ["O", 0.7319, 0.4723, 0.7179], ["Ga", 0.1629, 0.6213, 0.7726], ["O", 0.3024, 0.5487, 0.7829], ["Ga", 0.0242, 0.5764, 0.5311], ["O", 0.326, 0.3859, 0.4245], ["O", 0.6205, 0.5537, 0.4663], ["Ga", 0.3628, 0.1309, 0.1343], ["Ga", 0.202, 0.0901, 0.3788], ["Nb", 0.6385, 0.0575, 0.7006], ["Ga", 0.4214, 0.2565, 0.3714], ["Ga", 0.2825, 0.5529, 0.0161], ["Ga", 0.8506, 0.0125, 0.1994], ["O", 0.1571, 0.2422, 0.3528], ["O", 0.9261, 0.0713, 0.0658], ["O", 0.0021, 0.6581, 0.7818], ["Ga", 0.7861, 0.2835, 0.2039], ["O", 0.6583, 0.2094, 0.1016], ["Nb", 0.981, 0.0365, 0.5777], ["O", 0.4826, 0.0258, 0.1398], ["O", 0.4246, 0.7881, 0.1945], ["Ga", 0.4435, 0.2133, 0.8515], ["O", 0.7775, 0.3546, 0.5092], ["Ga", 0.455, 0.4859, 0.463], ["Nb", 0.0546, 0.8595, 0.3651], ["O", 0.2068, 0.3375, 0.8186], ["O", 0.53, 0.138, 0.3331], ["O", 0.3578, 0.6262, 0.4232], ["Ga", 0.4144, 0.932, 0.2639], ["Ga", 0.0223, 0.7978, 0.8598], ["Ga", 0.8589, 0.5801, 0.7648], ["Ga", 0.4224, 0.6276, 0.7039], ["O", 0.8844, 0.5182, 0.9217], ["Ga", 0.1322, 0.6209, 0.2468], ["O", 0.5003, 0.0168, 0.6463], ["O", 0.2762, 0.0363, 0.7406], ["O", 0.4342, 0.4857, 0.6232], ["O", 0.2727, 0.6107, 0.1746], ["Ga", 0.2131, 0.2847, 0.9701], ["O", 0.8169, 0.1445, 0.8569], ["Ga", 0.752, 0.5105, 0.5456], ["Ga", 0.7696, 0.4438, 0.0125], ["Ga", 0.394, 0.6455, 0.2679], ["O", 0.6571, 0.9237, 0.7949], ["O", 0.1762, 0.7894, 0.7984], ["O", 0.7084, 0.3403, 0.8995], ["O", 0.3527, 0.9041, 0.9633], ["O", 0.5869, 0.792, 0.9983], ["Ga", 0.6894, 0.812, 0.1177], ["Ga", 0.9625, 0.0648, 0.8836], ["O", 0.556, 0.6198, 0.779], ["Ga", 0.643, 0.6921, 0.8897], ["O", 0.0285, 0.6339, 0.381], ["O", 0.8743, 0.3232, 0.0709], ["O", 0.8809, 0.588, 0.5985], ["O", 0.9421, 0.3494, 0.7189], ["O", 0.1101, 0.9809, 0.9238], ["O", 0.1344, 0.2368, 0.112], ["Ga", 0.8002, 0.3019, 0.7624], ["O", 0.7165, 0.4369, 0.1793], ["O", 0.4686, 0.376, 0.8499], ["O", 0.1568, 0.6183, 0.6021], ["Ga", 0.6922, 0.1827, 0.9505], ["Ga", 0.0038, 0.5856, 0.9945], ["O", 0.3864, 0.2376, 0.7028], ["O", 0.5387, 0.3364, 0.4476], ["Ga", 0.1772, 0.3485, 0.4674], ["O", 0.5729, 0.1258, 0.8609], ["O", 0.7803, 0.1368, 0.2727], ["O", 0.661, 0.6974, 0.2326], ["O", 0.9216, 0.9122, 0.8366], ["O", 0.364, 0.7562, 0.6404], ["Ga", 0.6005, 0.4648, 0.8302], ["Ga", 0.9896, 0.2177, 0.0597], ["O", 0.9746, 0.5892, 0.1578], ["Ga", 0.9535, 0.4947, 0.2949], ["Ga", 0.4296, 0.7838, 0.0313], ["Ga", 0.5032, 0.0396, 0.4742], ["Ga", 0.6174, 0.0909, 0.2083], ["O", 0.1471, 0.0553, 0.5357], ["O", 0.9073, 0.3395, 0.2989], ["O", 0.1203, 0.4582, 0.272], ["Ga", 0.3452, 0.3957, 0.7365], ["Ga", 0.919, 0.3082, 0.4561], ["O", 0.357, 0.2626, 0.2228], ["O", 0.0388, 0.7437, 0.0054], ["Ga", 0.2736, 0.7177, 0.5235], ["O", 0.6551, 0.5457, 0.9615], ["O", 0.2695, 0.4021, 0.0624], ["O", 0.1449, 0.5556, 0.9341], ["O", 0.4995, 0.5255, 0.2877], ["O", 0.0952, 0.7761, 0.2204], ["Ga", 0.2093, 0.3373, 0.2134], ["Nb", 0.2409, 0.9301, 0.8545], ["O", 0.4714, 0.9066, 0.4049], ["O", 0.6809, 0.2314, 0.6844], ["O", 0.6483, 0.0997, 0.5193], ["Ga", 0.6517, 0.2573, 0.5235], ["O", 0.3954, 0.6485, 0.9705], ["O", 0.0319, 0.4172, 0.49], ["Ga", 0.7973, 0.8711, 0.752], ["Nb", 0.6657, 0.5531, 0.2932], ["O", 0.9067, 0.8742, 0.2583], ["O", 0.354, 0.1328, 0.4737], ["O", 0.7729, 0.7171, 0.7921], ["O", 0.197, 0.8171, 0.4263], ["O", 0.9777, 0.8808, 0.5159], ["O", 0.338, 0.1768, 0.9764]]}, "run_times": ["r²SCAN and HSE06 on the channel's crystal in our DFT code (8 atoms): 26 s on 16 vCPUs (Intel Xeon).", "melt, quench and vibrations of the glass with PET-MAD, 6 runs (120 atoms): 2,551 to 3,313 s each on 4 vCPUs (AMD EPYC).", "r²SCAN relaxation of the glass in our DFT code, 6 runs (120 atoms): 232 to 789 s each on 16 vCPUs (AMD EPYC, Intel Xeon).", "levels of the glass in our DFT code, once with HSE06 and twice with dielectric-dependent PBE0, 6 runs (120 atoms): 422 to 808 s each on 16 vCPUs (AMD EPYC, Intel Xeon).", "melt and quench of the insulator on the channel with PET-MAD, 10 runs (234 atoms): 780 to 1,515 s each on 16 vCPUs (AMD EPYC, Intel Xeon).", "r²SCAN relaxation of the stack in our DFT code, 10 runs (234 atoms): 126 to 270 s each on 16 vCPUs (AMD EPYC, Intel Xeon)."]}